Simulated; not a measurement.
{"formula": "CuMgMn3O8", "space_group": "C2/m", "property": "magnetic ground state among collinear orders", "method": {"name": "r²SCAN+U (U = 1.7 eV on Mn)", "program": "dft", "known_error": "On oxides and halides with a U in our tests, it told rightly whether a magnet has a net moment or is an antiferromagnet in 158 of 184, missed measured ordered moments by 0.3 μB on average, and gave an order to 10 of 11 that really have none. Its competing phases and elements may have used any of our builds. Put on one zero, their energies agreed within 0.13 meV per atom in nine of ten, but about one magnetic run in fifty ended in another state."}, "notes": ["The moments are spins alone, and a site's is that within a sphere whose radius is about 0.4 of its atom's shortest bond.", "A label such as Mn1 counts that element's sites, in the structure's order.", "r²SCAN binds monovalent Cu in oxides too weakly against divalent Cu and the metal, by about 0.1 eV for each Cu atom in our test against measurement. So it makes Cu₂O unstable against CuO and Cu, though the real one is stable."], "caution": "Some of these results are doubtful; see the notes after them.", "values": {"magnetic_order": "ferrimagnetic", "kind_of_order_is_decided_in_this_method": true, "net_moment_μB_per_formula_unit": 8.0, "magnetisation_T": 0.65, "site_moments_μB": {"Cu": -0.68, "Mn1": 2.69, "Mn2": 2.67, "O1": -0.07, "O3": -0.1}, "list_of_orders": [{"order": "the ground state's order (spins opposed in all of the Cu–Mn1 pairs at 2.81 Å and none of the Mn1–Mn2 pairs at 2.91 Å)", "energy_meV_per_magnetic_atom": -16.9}, {"order": "spins opposed in half of the Cu–Mn1 pairs at 2.81 Å and half of the Mn1–Mn2 pairs at 2.91 Å", "energy_meV_per_magnetic_atom": -12.0}, {"order": "spins opposed in half of the Cu–Mn1 pairs at 2.81 Å and none of the Mn1–Mn2 pairs at 2.91 Å", "energy_meV_per_magnetic_atom": -10.1}, {"order": "parallel spins", "energy_meV_per_magnetic_atom": 0}]}, "structure": {"cell": {"a": 10.087, "b": 5.768, "c": 5.611, "beta": 118.91}, "sites": [["Cu", "2a", 0, 0, 0], ["Mg", "2d", 0, 0.5, 0.5], ["Mn", "2c", 0, 0, 0.5], ["Mn", "4f", 0.25, 0.25, 0.5], ["O", "4i", 0.2181, 0, 0.6971], ["O", "4i", 0.2739, 0, 0.309], ["O", "8j", 0.0329, 0.2276, 0.2892]], "relaxed_in": "r²SCAN+U (U = 1.7 eV on Mn)", "starting_structure": "a calculated one from the Materials Project"}, "ground_state": {"method": "r²SCAN+U", "program": "dft", "energy_above_hull_meV_per_atom": 56}, "notes_on_the_results": {"notes": ["By their coarse meshes of k-points, the list's energies can be several meV off.", "The crystal's relaxation began in space group R-3m with 13 atoms in the primitive cell, and didn't keep that symmetry.", "Spins are opposed in all of the Cu–Mn1 pairs at 2.81 Å and in none of the Mn2–Mn2 pairs at 2.88 Å.", "This is the lowest state found from 17 collinear starts. The list's distances and energies, per Cu or Mn atom, are from rougher runs with fewer k-points, on the structure relaxed from parallel spins. With the two compared states relaxed and with the full k-points, this state lies 17.6 meV per Cu or Mn atom below parallel spins. The list leaves out further states, from −2.7 up.", "The crystal has moments on Cu, which has no U, and in our tests on such compounds the gap in r²SCAN+U was typically a third of HSE06's."]}}